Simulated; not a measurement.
{"formula": "PuCm2O6", "space_group": "P-3m1", "property": "relaxed structure and formation energy", "method": {"name": "r²SCAN", "program": "dft", "known_error": "On compounds of Pa to Cm in our tests, with or without rVV10, it missed over 50 measured formation enthalpies by 0.07 to 0.08 eV per atom and 147 volumes by 2.2% on average."}, "notes": ["DFT took every step of the relaxation. No distortion of lower symmetry was looked for, except any that an order of spins or orbitals brings, so the crystal may be unstable against one.", "The values with spin–orbit coupling rest on a further run, with no atom moved and the spins started along c. All the others leave it out. With Pa to Cm we haven't tested the coupling's effect on the formation energy against measurement, and it can differ much between functionals and between programs.", "The hull is built from a list of measured and predicted phases of these elements, in the same method. Most of those were relaxed by a learned potential and then loosely by DFT, which in a few left the potential's cell as it was.", "In our tests the cohesive energies of Th to Cm missed by up to 1 eV per atom.", "The density takes Pu's mass number as 244.", "The density takes Cm's mass number as 247.", "The states at the Fermi level are averaged over about 0.1 eV.", "A label such as O1 counts that element's sites, in the structure's order.", "Nearly all the compounds of Cm from which the hull is built are copies of like elements' compounds, so a missing competing phase is likelier than usual.", "A partly filled 5f shell has several states in r²SCAN, and a calculation can end in one that is up to 0.1 eV per atom above the lowest, with another gap and another ranking of the magnetic orders.", "The moments on plutonium are the spins alone, without the orbital moment, which opposes the spin and is usually as large or larger. The real moments on plutonium, and their order, may be quite different, or they may vanish.", "r²SCAN can give a metal moments that are too large, or that the real one lacks, and can choose the wrong order."], "caution": "Some of these results are doubtful; see the notes after them.", "values": {"formation_energy_eV_per_atom": -3.275, "energy_above_hull_meV_per_atom": 0, "cohesive_energy_eV_per_atom": 6.37, "band_gap_eV": 0.0, "states_at_fermi_level_per_eV_per_atom": 0.35, "unenhanced_sommerfeld_coefficient_mJ_per_K2_per_mol_of_atoms": 0.82, "density_g_per_cm3": 11.65, "volume_Å3_per_atom": 13.21, "magnetic_order": "ferromagnetic", "kind_of_order_is_decided_in_this_method": false, "net_moment_μB_per_formula_unit": 16.0, "formation_energy_with_spin_orbit_eV_per_atom": -3.317, "band_gap_with_spin_orbit_eV": 0.0, "states_at_fermi_level_with_spin_orbit_per_eV_per_atom": 0.39, "dimensions_of_bonding": 3, "is_polar": false, "nearest_neighbours_Å": {"Pu–O": 2.11, "Cm–O": 2.35}, "neighbours": {"Pu": "8 O (2 at 2.11 and 6 at 2.32 Å) [PuO₈ cube]", "Cm": "8 O (4 at 2.35, 1 at 2.41 and 3 at 2.42 Å) [CmO₈ cube]", "O1": "1 Pu at 2.11 Å and 3 Cm at 2.42 Å", "O2": "3 Pu at 2.32 Å and 1 Cm at 2.41 Å", "O3": "4 Cm at 2.35 Å"}, "shortest_distances_of_other_pairs_Å": {"Pu–Cm": 3.78, "Cm–Cm": 3.8, "Pu–Pu": 3.87}, "lowest_mixture_of_other_formulas": [{"formula": "PuCm4O10", "space_group": "C2/m", "share_of_atoms": 0.556, "formation_energy_eV_per_atom": -3.176, "structure_is_by_analogy": true}, {"formula": "PuCmO4", "space_group": "R-3m", "share_of_atoms": 0.444, "formation_energy_eV_per_atom": -3.386, "structure_is_by_analogy": true}], "energy_above_that_mixture_meV_per_atom": -6}, "structure": {"cell": {"a": 3.871, "c": 9.165}, "sites": [["Pu", "1a", 0, 0, 0], ["Cm", "2d", "1/3", "2/3", 0.3325], ["O", "2c", 0, 0, 0.2299], ["O", "2d", "1/3", "2/3", 0.0694], ["O", "2d", "1/3", "2/3", 0.5888]], "relaxed_in": "r²SCAN", "before_relaxation": {"source": "a guess, made by putting other elements into another crystal's structure, with its cell estimated from like compounds, by learned potentials and a fit to DFT's volumes", "space_group": "P-3m1", "cell": {"a": 3.817, "c": 9.349}, "sites": [["Pu", "1a", 0, 0, 0], ["Cm", "2d", "1/3", "2/3", 0.3326], ["O", "2c", 0, 0, 0.246], ["O", "2d", "1/3", "2/3", 0.079], ["O", "2d", "1/3", "2/3", 0.5837]]}}, "notes_on_the_results": {"notes": ["One compound that might be among its lowest competing phases, Pu₉CmO₂₀ (structure by analogy, space group P-1, with 30 atoms in its primitive cell), went uncalculated, so the energy above the hull may be too low.", "Through its 8 O, Pu shares edges with 6 Pu and 6 Cm. Through its 8 O, Cm shares edges with 3 Pu and 9 Cm.", "The formation energy is relative to distorted δ-Pu (not its usual form, antiferromagnetic in r²SCAN, unlike the real metal), antiferromagnetic distorted double hcp Cm and O₂ molecules.", "Another structure of this formula, one built by analogy in space group Immm, lies 3 meV per atom above the crystal, which counts as a tie, and has nearly the same volume.", "The relaxed crystal is itself among the listed phases, one built by analogy with a form of Ce₂ThO₆.", "Plutonium and curium have no stable isotopes, so this crystal is radioactive.", "The magnetic order is undecided, since the lowest states are too close to rank with confidence.", "r²SCAN puts the filled 5f levels of plutonium too high and the empty ones too low, which can close a gap, and then makes its magnetic order unreliable. Such salts are usually insulators, so the real crystal may well have a gap."]}, "run_times": {"relaxation_and_ground_state": ["r²SCAN single point, 7 runs (spin-polarised): from 22 s (9 atoms, 72 k-points) to 64 s (18 atoms, 128 k-points, light settings) on 4 vCPUs (Intel Xeon), summing to 4.2 min.", "r²SCAN single point, 18 runs (spin-polarised): from 10 s (9 atoms, 243 k-points, light settings) to 2.4 min (18 atoms, 128 k-points, light settings) on 16 vCPUs, summing to 14 min.", "r²SCAN relaxation, 3 runs (spin-polarised): from 90 s (9 atoms, 400 k-points, 9 steps) to 2.4 min (36 atoms, 100 k-points, 6 steps) on 16 vCPUs (AMD EPYC), summing to 5.9 min.", "r²SCAN single point with band energies, 3 runs (9 atoms, 900 k-points, spin-polarised): from 28 s (bands at 41 k-points) to 34 s (bands at 235 k-points) on 16 vCPUs (AMD EPYC), summing to 90 s.", "r²SCAN single point with density of states (9 atoms, 243 k-points, 1,944-point k-mesh for the density of states, spin-polarised): 17 s on 16 vCPUs (AMD EPYC).", "r²SCAN+SOC single point with density of states (9 atoms, 243 k-points, 1,944-point k-mesh for the density of states): 82 s on 16 vCPUs (AMD EPYC).", "Together these used 6.5 vCPU-hours."]}}